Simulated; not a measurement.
{"formula": "CoNi5", "space_group": "Cmmm", "property": "optical response and colour of a metal", "method": {"name": "r²SCAN", "program": "dft", "known_error": "In our tests on 21 metals, its reflectance near 633 nm missed the measured one by 4 percentage points in the median, but by 19 to 28 in copper, TiN and AuAl₂, and in an earlier test by 38 in VN."}, "notes": ["The spectrum is that of independent particles, without local fields or spin–orbit coupling. The free electrons' damping isn't calculated, but taken as 0.1 eV. The transitions between bands are smeared by 0.1 eV, and their lifetimes, which would smooth peaks and dips, are left out.", "A reflectance is a flat surface's at normal incidence, and the colour is that of its mirror reflection in daylight. They and ε are means over polarisations. The film is free-standing and has that mean ε, and the sunlight is AM1.5G. The sphere is far smaller than the wavelength, and a value for a range is a mean over photon energy.", "These are the figures of the magnetic order that is given, and can change much with that order. The plasma energy and colour can be far off if the moments are false.", "The lowest plasmon is taken as the first energy at which ε₁ rises through zero with an ε₂ under 2, or under 5 if that zero is sharp. The strongest peak of energy loss can lie far higher. Over 8 eV ε₁ often grazes zero, so the plasmon can be many eV wide, and another zero could have counted. Its energy hasn't been tested against measurement.", "The remaining notes are on the crystal's structure and ground state.", "r²SCAN puts the magnetic metals Cr, Fe and Co too low in energy beside many of their compounds, so one that has been made can seem unstable, most of all where that element is among its competing phases.", "r²SCAN can give a metal moments that are too large, or that the real one lacks, and can choose the wrong order."], "values": {"unscreened_plasma_energy_of_free_electrons_eV": 6.83, "least_unscreened_plasma_energy_over_polarisations_eV": 6.57, "polarisation_of_plasmon_and_onset": "none, as they are those of the mean ε", "lowest_plasmon_eV": 11.73, "interband_onset_eV": null, "reflectance_percent": {"450 nm": 68, "550 nm": 67, "633 nm": 67, "650 nm": 68}, "permittivity_at_633_nm": {"ε1": -12, "ε2": 24}, "interband_ε2": {"0.5 eV": 68, "0.75 eV": 45, "1 eV": 31, "1.25 eV": 29, "1.5 eV": 28, "2 eV": 23, "3 eV": 12, "5 eV": 3.7}, "plasmonic_quality_−ε1/ε2_at_633_nm": 0.5, "colour_CIELAB": {"L*": 86, "a*": 0, "b*": -1, "C*": 1}, "sunlight_absorbed_by_an_opaque_piece_percent": 27, "daylight_through_a_10_nm_film_percent": 17, "width_of_hyperbolic_range_eV": 0.0, "absorption_of_a_small_sphere_in_water_um2_per_um3": {"400 to 700 nm": 12, "700 to 1350 nm": 3.6}, "mean_interband_ε2_from_800_to_2500_nm": 37}, "structure": {"cell": {"a": 3.487, "b": 10.456, "c": 3.474}, "sites": [["Co", "2a", 0, 0, 0], ["Ni", "2c", 0.5, 0, 0.5], ["Ni", "4i", 0, 0.3353, 0], ["Ni", "4j", 0, 0.1668, 0.5]], "relaxed_in": "r²SCAN", "starting_structure": "a calculated one from the Alexandria database"}, "ground_state": {"method": "r²SCAN", "program": "dft", "energy_above_hull_meV_per_atom": 11, "magnetic_order": "ferromagnetic"}, "notes_on_the_results": {"notes": ["The free electrons' plasma energy is 6.83 eV (6.8 along a, 6.6 along b and 7.1 along c). The mean ε₁ first rises through zero at 5.80 eV, but with an ε₂ of 4.4 that is too damped to count as a plasmon. With such a loss a zero counts only if its width is under a fifth of its energy, and this one's width is 2.02 eV. The lowest zero that is sharp, or has little loss, is the plasmon at 11.73 eV.", "Up to 8 eV, the mean ε₂ of the transitions between bands has a local peak of 7.2 at 6.3 eV. It is already over 1 at 0.3 eV, the lowest energy that is looked at, so no onset is given. A clear window, in which it stays under 1 just above the plasmon, is looked for only where the plasmon lies under 5 eV.", "At 633 nm, depending on the polarisation, it reflects 67% along a, 69% along b and 67% along c, a contrast of 2 points.", "Between 0.5 and 5 eV, a small sphere of it in water absorbs with its most prominent peak at 4.88 eV, where its cross-section for each volume is 126 μm² per μm³ and ε is −2.5 + 3.8i. The sphere's plasmon needs ε₁ near −3.5 and a small ε₂."]}, "run_times": {"this_property": ["r²SCAN single point with independent-particle optics (6 atoms, 1,344 k-points, 52 empty bands, spin-polarised): 62 min on 4 vCPUs (AMD EPYC)."]}}